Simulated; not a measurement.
{"formula": "CuGeO3", "space_group": "Pmma", "property": "band gap", "method": {"name": "HSE06, without phonons or spin–orbit coupling", "program": "our DFT code", "known_error": "In our tests on nine magnetic oxides of copper, HSE06's gap was always wider than the measured one, by 1.4 eV on average."}, "notes": ["Whether the gap is direct is judged in the zone of the magnetic cell, which is twice as large as the crystal's primitive cell and folds its bands.", "Excitations within a partly filled d shell can absorb light far below this gap.", "The remaining notes are on the crystal's structure and ground state.", "r²SCAN+rVV10 can choose the wrong magnetic order, or give one to a crystal that really has none."], "values": {"band_gap_eV": 3.87, "gap_type": "direct", "least_direct_gap_eV": 3.87, "sizes_of_the_largest_moments_within_atomic_spheres_μB": {"Cu": 0.76}}, "measured": ["The measured optical gap is about 3.5 eV, at an unstated temperature, from the absorption edge, taken here to be of the form with space group Pmma (quoted by Otto, arXiv:1705.00526, 2017).", "A measured optical gap includes the effect of vibrations, which usually narrow it, by as much as 1 eV in the widest gaps. The exciton's binding lowers it too, and only some calculations include that. It can lie above a calculated one where the gap is indirect or forbidden, or where it is read from a Tauc plot, which depends on the kind of transition that is assumed.", "Measured on Cu6Ge6O18 (dehydrated dioptase type, R-3): band gap 3.47 eV (powder, 300 K, UV-VIS reflectance)."], "structure": {"cell": {"a": 8.23, "b": 2.947, "c": 4.819}, "sites": [["Cu", "2a", 0, 0, 0], ["Ge", "2f", 0.25, 0.5, 0.4337], ["O", "2e", 0.25, 0, 0.6403], ["O", "4j", 0.0776, 0.5, 0.2222]], "relaxed_in": "r²SCAN+rVV10", "starting_structure": "a measured one from the Crystallography Open Database"}, "ground_state": {"method": "r²SCAN+rVV10", "program": "our DFT code", "energy_above_hull_meV_per_atom": 61, "band_gap_eV": 1.65, "magnetic_order": "antiferromagnetic"}, "notes_on_the_results": {"notes": ["The remaining notes are on the crystal's structure and ground state.", "An estimate puts this formula's other structure higher. It rests on a stored DFT result in VASP's r²SCAN+rVV10, shifted by a fit to the scale of our DFT code's r²SCAN+rVV10. Only the shift depends on a structure that a learned potential relaxed."]}, "run_times": {"this_property": ["Our DFT code, HSE06 single point with band energies (20 atoms, 32 k-points, bands at 3 k-points, spin-polarised): 3.4 min on 16 vCPUs (AMD EPYC)."]}}